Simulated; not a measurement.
{"formula": "NiGa2Se4", "space_group": "P-3m1", "property": "dielectric response", "method": {"name": "r²SCAN+rVV10 finite displacements for the vibrations and the Born charges, by forces and Berry phases, and PBEsol+U (U = 6.2 eV on Ni) perturbation theory for the electronic permittivity, at 0 K, in its magnetic order and averaged over that order's domains", "program": "dft", "known_error": "In our tests on magnetic insulators, nearly all with a U, PBEsol's electronic permittivity on its own structures was typically 17% above the measured one (17 crystals, whose mean errors ran from 5 to 40%), and in CrN, where it stood in as it does here, both permittivities were about 35% above those of one measured film, but no tested crystal was made of layers or chains."}, "notes": ["The indices and the reflectance, at normal incidence, hold well below the gap and above the vibrations, and the polarisability is by Clausius and Mossotti's relation. A single permittivity is a mean over directions, and the single index and the reflectance follow from the mean electronic permittivity. The principal indices are listed lowest first, and the birefringence is their spread.", "Tensors have x along a and y in the plane of a and b, and a Born tensor is that of the atom at its site's listed position, with a row for each direction of the field. An element's sites are numbered in the structure's order.", "The listed frequencies are harmonic, at Γ and transverse, with each degenerate set given once. Stability away from Γ wasn't calculated.", "The remaining notes are on the crystal's structure and ground state.", "Without a U, the gap in r²SCAN+rVV10 of a compound with moments on an open d shell can be several times too narrow.", "r²SCAN+rVV10 can choose the wrong magnetic order, or give one to a crystal that really has none."], "caution": "Some of these results are doubtful; see the notes after them.", "values": {"static_permittivity": 11.1, "electronic_permittivity": 8.98, "ionic_permittivity": 2.12, "refractive_index": 3.0, "principal_refractive_indices": [2.789, 3.095, 3.095], "birefringence": 0.306, "reflectance_below_the_gap": 0.25, "electronic_polarisability_Å3_per_formula_unit": 27.3, "static_permittivity_tensor": [[12.4, 0, 0], [0, 12.4, 0], [0, 0, 8.47]], "electronic_permittivity_tensor": [[9.58, 0, 0], [0, 9.58, 0], [0, 0, 7.78]], "born_charges_e": [{"site": "Ni", "mean": 1.15, "tensor": [[1.44, 0, 0], [0, 1.44, 0], [0, 0, 0.58]]}, {"site": "Ga", "mean": 2.35, "tensor": [[2.55, 0, 0], [0, 2.55, 0], [0, 0, 1.95]]}, {"site": "Se1", "mean": -0.98, "tensor": [[-0.87, 0, 0], [0, -0.87, 0], [0, 0, -1.18]]}, {"site": "Se2", "mean": -1.95, "tensor": [[-2.4, 0, 0], [0, -2.4, 0], [0, 0, -1.06]]}], "infrared_active_frequencies_cm-1": [46, 146, 204, 206, 219, 301], "permittivity_that_each_adds": [0.02, 0.03, 0.0, 1.73, 0.14, 0.2], "other_optical_frequencies_cm-1": [36, 92, 129, 207, 209, 316], "highest_polar_longitudinal_frequency_cm-1": 312}, "structure": {"cell": {"a": 3.787, "c": 12.687}, "sites": [["Ni", "1a", 0, 0, 0], ["Ga", "2d", "1/3", "2/3", 0.2818], ["Se", "2d", "1/3", "2/3", 0.0977], ["Se", "2d", "1/3", "2/3", 0.6296]], "relaxed_in": "r²SCAN+rVV10", "starting_structure": "a calculated one, made by putting other elements into a structure from the Materials Project or the Crystallography Open Database and relaxing it with the learned potential PET-OMat"}, "ground_state": {"method": "r²SCAN+rVV10", "program": "dft", "energy_above_hull_meV_per_atom": 0, "magnetic_order": "antiferromagnetic"}, "notes_on_the_results": {"notes": ["Perturbation theory here doesn't take r²SCAN with spin, so the electronic permittivity is PBEsol+U's, on the same structure. HSE06 gave no electronic permittivity. One of its runs stopped before its end. So PBEsol stood in for HSE06, with a U of 6.2 eV on Ni. In our tests PBEsol+U's value was 8 to 34% above HSE06's in seven magnets, and 81% in one with a narrow gap, so it doesn't compare well with another crystal's in HSE06.", "Of the 2.12 that the ions add to the mean permittivity, 1.73 comes from the vibration at 206 cm⁻¹ (kinetic energy 52% Ga and 47% Se) and 0.20 from that at 301 cm⁻¹ (66% Ga and 34% Se). The polar vibrations' mean frequency, weighted by what each adds and taken over inverse squares, is 213 cm⁻¹. That leaves out those under 206 cm⁻¹, which together add only 0.05.", "The lowest optical vibration's kinetic energy is 53% Se and 47% Ga, and the highest one's 60% Ga and 40% Se.", "With so narrow a gap the electronic permittivity can be far off.", "The structure's symmetry forbids piezoelectricity.", "For comparison, the crystal was relaxed again and calculated wholly in PBEsol, with a U of 6.2 eV on Ni, without dispersion forces. Its volume there is 1.2% larger. Its gap on the k-mesh is then 0.57 eV. That gives a mean electronic permittivity of 8.85 and a static one of 11.1, with the lowest vibration at 32 cm⁻¹. That relaxation, and any run in PBEsol with phonons or Berry phases, count in this record's times, but not in its values.", "The remaining notes are on the crystal's structure and ground state.", "A non-collinear magnetic order, of which none was calculated, is likely to be lower.", "In its magnetic order, a distortion shifts atoms by up to 0.05 Å, which is averaged out in the structure that is given."]}, "run_times": {"this_property": ["r²SCAN+rVV10 finite-difference Γ-point phonons with their ground state (28 atoms, 36 k-points, spin-polarised): 26 min on 16 vCPUs (AMD EPYC).", "r²SCAN+rVV10 single point with Berry-phase polarisation, 43 runs (28 atoms, 90 k-points, spin-polarised): 59 s to 3.8 min each on 16 vCPUs (AMD EPYC), summing to 2.1 h.", "HSE06 single point (28 atoms, 18 k-points, spin-polarised): 2.8 min on 16 vCPUs (AMD EPYC).", "HSE06 DFPT permittivity and Born charges with their ground state, unfinished (28 atoms, 18 k-points, spin-polarised): 10 h on 32 vCPUs (AMD EPYC).", "PBEsol+U single point, 3 runs (28 atoms, spin-polarised): from 11 s (18 k-points) to 53 s (96 k-points) on 16 vCPUs (AMD EPYC), summing to 1.7 min.", "PBEsol+U single point with band energies, 6 runs (28 atoms, 72 k-points, spin-polarised): from 57 s (bands at 30 k-points) to 1.7 min (bands at 101 k-points) on 16 vCPUs (AMD EPYC), summing to 7.7 min.", "PBEsol+U DFPT permittivity and Born charges with their ground state (28 atoms, 72 k-points, further k-points of its own for the field's response, spin-polarised): 20 min on 16 vCPUs (AMD EPYC).", "PBEsol+U relaxation, 2 runs (28 atoms, spin-polarised): 36 s (72 k-points, 2 steps) and 63 s (36 k-points, 8 steps) on 16 vCPUs (AMD EPYC).", "PBEsol+U DFPT Γ-point phonons, permittivity and Born charges with their ground state (28 atoms, 72 k-points, further k-points of its own for the field's response, spin-polarised): 40 min on 16 vCPUs (AMD EPYC).", "Together these used 386 vCPU-hours."]}}